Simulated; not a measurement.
{"formula": "Cd3O2S", "space_group": "Cc", "property": "self-trapping of a carrier as a small polaron", "of": {"carrier": "hole"}, "method": {"name": "r²SCAN supercell at one k-point, searched from several distortions in PBEsol, with the carrier's self-interaction avoided by taking its energy from an orbital of the distorted, neutral cell and its forces from a run with a twentieth of it", "program": "VASP 6.6.1, with our DFT code for the permittivities", "known_error": "In 34 cases in oxides and halides, of which only three were free holes, it agreed with measurement on whether a carrier traps itself."}, "notes": ["Only a few of the crystal's bonds and sites were distorted, so a trap elsewhere isn't ruled out.", "The remaining notes are on the crystal's structure and ground state.", "The gap of an oxide of Zn, Cd, In or tetravalent Sn in r²SCAN is often half the real one."], "structure": {"cell": {"a": 6.493, "b": 11.371, "c": 6.449, "beta": 108.76}, "sites": [["Cd", "4a", 0, 0.0804, 0], ["Cd", "4a", 0.0561, 0.2263, 0.5059], ["Cd", "4a", 0.0568, 0.3956, 0.0427], ["O", "4a", 0.4116, 0.2587, 0.6427], ["O", "4a", 0.4101, 0.4185, 0.1387], ["S", "4a", 0.4112, 0.0903, 0.1324]], "relaxed_in": "r²SCAN", "starting_structure": "a calculated one from the Alexandria database"}, "values": {"trapping_energy_eV": 0.0}, "ground_state": {"method": "r²SCAN", "program": "our DFT code", "energy_above_hull_meV_per_atom": 88, "magnetic_order": "none"}, "notes_on_the_results": {"notes": ["The supercell has 48 atoms, and its images lie 9.9 Å apart. In that cell, at one mean-value k-point, away from Γ, VASP relaxed five starting distortions with PBEsol, in which none bound the hole, and then the likeliest of them with r²SCAN. In r²SCAN, at that k-point, the undistorted cell's highest filled orbital is 41% on O, 38% on S and 21% on Cd, counting only what lies within spheres about the atoms.", "No self-trapped hole was found. From the likeliest starting structure it spread too far to count as localised in both functionals, even when the forces that it exerts on the atoms were artificially increased. So the trapping energy is given as 0. A large polaron, wider than the cell, isn't ruled out.", "A starting distortion around a single atom was calculated for O, S and Cd. A lower state may have been missed, since the starting structures covered one of the three sites of Cd. The valence-band top is mixed with Cd's 4d levels, which r²SCAN puts too high. That favours a free hole, so a hole that would trap itself may have been missed."]}, "run_times": {"this_property": ["Our DFT code, r²SCAN single point (12 atoms, 36 k-points): 7 s on 4 vCPUs (AMD EPYC 9R45).", "Our DFT code, r²SCAN DFPT permittivity and Born charges with their ground state (12 atoms, 36 k-points): 15 min on 4 vCPUs (Intel Xeon Platinum 8488C).", "Our DFT code, r²SCAN DFPT Γ-point phonons with their ground state (12 atoms, 36 k-points): 75 min on 4 vCPUs (Intel Xeon 6975P-C).", "pydefect, finite-size charge corrections: 2 s on 4 vCPUs (Intel Xeon)."]}}